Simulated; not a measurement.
{"material": "amorphous Fe₆₇Y₂₀B₁₃", "nominal_atomic_percent": {"B": 13.0, "Fe": 67.0, "Y": 20.0}, "how_its_cells_were_made": "The learned potential PET-OMat-S 1.0 cooled 4 melts of about 100 atoms (starting temperature 3000 to 3500 K) at 82 to 97 K/ps, with its pressure corrected to DFT's, to 45% of their starting temperature, and then to 300 K in a few ps. VASP, in r²SCAN at one k-point, with collinear spin from a ferromagnetic start, then relaxed each glass's atoms and volume at 0 K. So fast a quench leaves more disorder than a real glass has, and the composition may really crystallise or unmix.", "cell": "Number 2 of 4. One cell's values scatter about the glass's.", "atoms_in_the_cell": {"B": 13, "Fe": 69, "Y": 21}, "structure": {"method": "A learned potential's quench, relaxed in r²SCAN by VASP.", "cubic_cell_side_angstrom": 11.511, "positions_angstrom": {"B": [[6.75, 1.08, 6.62], [8.95, 2.95, 3.19], [4.15, 4.57, 1.16], [4.58, 11.05, 2.48], [0.8, 0.67, 1.88], [4.47, 0.47, 3.96], [1.3, 5.92, 5.92], [11.03, 4.77, 8.18], [4.27, 2.38, 9.04], [6.98, 1.68, 1.19], [1.74, 3.99, 9.56], [5.86, 9.96, 5.49], [0.22, 4.82, 9.73]], "Fe": [[8.36, 4.98, 2.06], [6.77, 5.73, 3.99], [8.29, 4.12, 4.88], [2.05, 7.95, 9.03], [2.5, 9.65, 7.32], [10.36, 1.34, 2.47], [7.55, 11.13, 9.88], [7.38, 1.95, 10.62], [4.73, 8.88, 6.81], [7.89, 1.01, 2.98], [10.13, 11.51, 5.17], [2.78, 0.55, 2.46], [0.54, 9.37, 10.77], [1.14, 2.59, 2.73], [4.15, 6.03, 11.31], [2.81, 3.27, 7.89], [1.99, 4.61, 1.56], [5.07, 7.9, 0.69], [1.09, 4.89, 3.94], [5.09, 6.71, 5.54], [6.89, 3.33, 2.97], [4.96, 0.11, 6.07], [9.58, 9.14, 0.33], [6.19, 10.98, 3.76], [8.26, 1.81, 5.18], [5.91, 3.52, 0.57], [3.67, 9.8, 1.16], [4.95, 2.53, 7.03], [6.63, 8.09, 8.01], [0.26, 9.8, 8.27], [0.66, 0.25, 3.94], [8.0, 8.84, 9.85], [2.31, 10.56, 9.54], [5.62, 4.27, 5.47], [5.95, 1.88, 4.77], [6.09, 1.1, 8.62], [9.91, 10.32, 9.85], [4.68, 4.18, 3.16], [7.71, 11.02, 5.49], [5.95, 5.72, 1.7], [1.85, 5.81, 10.63], [3.17, 4.98, 5.82], [2.57, 8.04, 11.43], [0.62, 7.79, 6.94], [0.89, 7.48, 4.56], [3.56, 3.78, 10.65], [1.48, 5.7, 8.07], [6.66, 10.48, 7.6], [0.34, 9.76, 5.39], [0.08, 2.79, 8.71], [5.91, 3.5, 9.48], [10.81, 5.78, 6.45], [9.75, 1.39, 10.46], [9.66, 3.72, 7.06], [0.96, 3.96, 6.66], [3.79, 0.47, 8.19], [5.33, 1.53, 2.39], [8.74, 0.33, 0.73], [1.9, 11.48, 0.21], [2.31, 1.77, 9.68], [8.21, 7.41, 1.47], [7.26, 3.08, 7.16], [6.97, 8.36, 5.72], [0.28, 0.38, 9.75], [2.83, 7.38, 6.21], [10.99, 11.31, 0.53], [10.67, 3.99, 2.48], [3.38, 2.69, 1.48], [8.76, 2.75, 1.09]], "Y": [[9.12, 4.05, 9.87], [3.15, 9.89, 4.55], [10.92, 2.73, 4.93], [6.95, 6.32, 10.69], [9.25, 9.96, 3.16], [4.65, 0.91, 11.2], [9.64, 6.63, 4.05], [4.8, 9.32, 9.7], [7.72, 5.86, 7.03], [3.2, 6.7, 2.76], [10.6, 7.2, 9.33], [11.11, 6.37, 0.97], [6.74, 10.22, 0.95], [9.39, 9.06, 6.86], [6.03, 8.3, 3.23], [0.46, 2.82, 0.09], [3.03, 2.4, 4.76], [1.17, 0.68, 6.98], [4.38, 5.83, 8.29], [9.2, 0.89, 7.83], [0.89, 9.44, 2.18]]}}, "density": {"method": "The volume that VASP's r²SCAN gave after the learned potential's quench.", "known_error": "Against 31 measured amorphous metals it was 3% high on average, and its root-mean-square error in a change was 9%.", "g_per_cm3": 6.38}}